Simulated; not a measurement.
{"formula": "MgMo2O5", "space_group": "Cmcm", "property": "relaxed structure and formation energy", "method": {"name": "r²SCAN+U (U = 2.7 eV on Mo)", "program": "our DFT code", "known_error": "On oxides and halides with a U in our tests, it missed measured formation enthalpies by 0.03 eV per atom and volumes by 1% on average. Its competing phases and elements may have used one too. Put on one zero, their energies agreed within 0.13 meV per atom in nine of ten, but about one magnetic run in fifty ended in another state."}, "notes": ["The hull is built from a list of measured and predicted phases of these elements, in the same method. Most of those were relaxed by a learned potential and then loosely by DFT, which in a few left the potential's cell as it was.", "The energies of the metals with a U, and of O₂, F₂ and Cl₂, each have a shift that is fitted to measured formation enthalpies.", "A label such as O1 counts that element's sites, in the structure's order.", "The formation energy is relative to hcp Mg, Mo's fitted energy and O₂'s fitted energy.", "In r²SCAN+U, our DFT code puts Mo₂O₃, of which our lists have no measured sample, 0.2 eV per Mo below a mixture of Mo and MoO₂, with the metal at its fitted energy. VASP, whose U acts on other orbitals, puts it 0.1 eV above. So the energy of a reaction in which trivalent Mo changes its valence is unsure by a few tenths of an eV per Mo, which can bear on the energy above the hull.", "Its gap is called direct or indirect in the zone of the magnetic cell, which is twice as large as the crystal's primitive cell and folds its bands.", "The gap in r²SCAN+U may be too narrow, but a U on Mo or W can also open a gap in a crystal that is really a metal.", "r²SCAN+U can choose the wrong magnetic order, or give one to a crystal that really has none."], "caution": "Some of these results are doubtful; see the notes after them.", "values": {"formation_energy_eV_per_atom": -2.205, "energy_above_hull_meV_per_atom": 95, "band_gap_eV": 1.68, "gap_is_direct": false, "least_direct_gap_eV": 1.71, "density_g_per_cm3": 4.89, "volume_Å3_per_atom": 12.58, "magnetic_order": "antiferromagnetic", "kind_of_order_is_decided_in_this_method": true, "net_moment_μB_per_formula_unit": 0.0, "dimensions_of_bonding": 3, "is_polar": false, "nearest_neighbours_Å": {"Mo–O": 1.88, "Mg–O": 2.02}, "neighbours": {"Mg": "6 O (2 at 2.02, 2 at 2.08 and 2 at 2.32 Å)", "Mo": "6 O at 1.88 to 2.26 Å [MoO₆ octahedron, uneven bonds, angles 75 to 107°]", "O1": "2 Mg at 2.08 Å and 2 Mo at 2.12 Å", "O2": "2 Mo at 1.88 and 2.11 Å and 1 Mg at 2.02 Å", "O3": "3 Mo (2 at 1.99 and 1 at 2.26 Å, the nearest two 147° apart) and 1 Mg at 2.32 Å"}, "shortest_distances_of_other_pairs_Å": {"Mo–Mo": 3.07, "Mg–Mo": 3.23, "Mg–Mg": 3.81}, "lowest_mixture_of_other_formulas": [{"formula": "MoO2", "space_group": "P4_2/mnm", "share_of_atoms": 0.75, "formation_energy_eV_per_atom": -2.052, "structure_is_from": "the Materials Project"}, {"formula": "MgO", "space_group": "Fm-3m", "share_of_atoms": 0.25, "formation_energy_eV_per_atom": -3.047, "structure_is_from": "the Materials Project"}], "energy_above_that_mixture_meV_per_atom": 95}, "structure": {"cell": {"a": 3.812, "b": 10.216, "c": 10.335}, "sites": [["Mg", "4c", 0, 0.1883, 0.25], ["Mo", "8f", 0, 0.1332, 0.5689], ["O", "4c", 0, 0.7693, 0.25], ["O", "8f", 0, 0.0448, 0.1152], ["O", "8f", 0, 0.3113, 0.0607]], "relaxed_in": "r²SCAN+U (U = 2.7 eV on Mo)", "before_relaxation": {"source": "a calculated one from the Alexandria database", "space_group": "Cmcm", "cell": {"a": 3.904, "b": 10.358, "c": 10.453}, "sites": [["Mg", "4c", 0, 0.1887, 0.25], ["Mo", "8f", 0, 0.1342, 0.568], ["O", "4c", 0, 0.7694, 0.25], ["O", "8f", 0, 0.0454, 0.1157], ["O", "8f", 0, 0.3088, 0.0629]]}}, "notes_on_the_results": {"notes": ["DFT reaches this structure both by itself and after a learned potential has taken the relaxation's first steps. No distortion of lower symmetry was looked for, except any that an order of spins or orbitals brings, so the crystal may be unstable against one.", "Through its 6 O, Mg shares edges with 6 Mo, and corners with 2 Mg (Mg–O–Mg 133°) and 2 Mo. Through its 6 O, Mo shares edges with 3 Mg and 3 Mo, and corners with 1 Mg and 3 Mo (Mo–O–Mo 124 to 147°).", "Another structure of this formula, one from the Materials Project in space group P1, lies 85 meV per atom above the crystal.", "Occupations of the d shells' natural orbitals, out of 1 for each spin, with U = 2.7 eV on Mo: Mo, majority 0.98, 0.97, 0.35, 0.34, 0.31 and minority 0.31, 0.30, 0.23, 0.16 × 2.", "The electrons with a U may settle in several states, and this is the lowest that a search found in this cell.", "A U works against bonds between atoms of Mo or W, and favours moments in their place. In our tests the U stretched the Mo–Mo pairs of four halides 0.6 to 0.7 Å beyond their measured lengths, which r²SCAN alone missed by 0.2 to 0.3. It stretched two other crystals' by 0.2, and left several as they were. In this crystal, atoms of Mo or W have moments, and their polyhedra share edges or faces. Not all such neighbours really bond. But if these do, their moments, their couplings and the gap may be false, and a form with shorter bonds may be more stable. An oxide may also seem much more stable than it is: of 36 with such moments, the U lowered the energy above the hull in 28, and by over 100 meV per atom in 11."]}, "run_times": {"relaxation_and_ground_state": ["The learned potential PET-MAD, first guess at the structure, which DFT may not use (16 atoms): 13 s on 4 vCPUs (Intel Xeon).", "Our DFT code, r²SCAN+U single point, 27 runs: from 6 s (16 atoms, 96 k-points, light settings) to 28 s (16 atoms, 48 k-points, spin-polarised) on 4 vCPUs (AMD EPYC), summing to 7.2 min.", "Our DFT code, r²SCAN+U single point, 35 runs (spin-polarised): from 8 s (16 atoms, 96 k-points, light settings) to 33 s (32 atoms, 90 k-points, light settings) on 16 vCPUs, summing to 9.1 min.", "Our DFT code, r²SCAN+U search for the lowest filling of the orbitals, 4 runs (spin-polarised, light settings): from 15 s (32 atoms, 6 k-points) to 3.0 min (16 atoms, 12 k-points) on 4 vCPUs (AMD EPYC), summing to 4.5 min.", "Our DFT code, r²SCAN+U relaxation, 11 runs: from 7 s (16 atoms, 80 k-points, 2 steps) to 1.8 min (32 atoms, 48 k-points, spin-polarised, 7 steps) on 16 vCPUs, summing to 5.0 min.", "Our DFT code, r²SCAN+U relaxation (16 atoms, 48 k-points, 10 steps): 23 s on 4 vCPUs (AMD EPYC).", "Our DFT code, r²SCAN+U single point with band energies, 3 runs (32 atoms, 108 k-points, spin-polarised): from 25 s (bands at 23 k-points) to 44 s (bands at 78 k-points) on 16 vCPUs (AMD EPYC), summing to 97 s.", "Together these used 5.0 vCPU-hours."]}}